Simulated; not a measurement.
{"formula": "KVCl5", "space_group": "Imm2", "property": "band gap", "method": {"name": "HSE06, without phonons or spin–orbit coupling", "program": "dft", "known_error": "In our tests on 44 magnetic insulators of 3d metals, HSE06 missed the measured gap, mostly an edge of absorption, by 0.7 eV on average, and was usually too wide."}, "notes": ["The least direct gap is taken within one spin.", "HSE06's band edges were sought on its k-mesh, at points where the ground state's bands lie at or near their edges, and where its own levels pointed to a narrower gap. So a place that symmetry doesn't fix is usually taken from those bands, and is only rough.", "Excitations within a partly filled d shell can absorb light far below this gap.", "Coordinates of k are in the reciprocal axes of the conventional cell.", "The remaining notes are on the crystal's structure and ground state.", "r²SCAN+U+rVV10 can choose the wrong magnetic order, or give one to a crystal that really has none.", "A U can give moments to a compound with one d electron that really has none, as it does the metal SrVO₃, and VO₂, whose ions really pair."], "caution": "The crystal's structure or ground state is in some doubt; see the notes after the results.", "structure": {"cell": {"a": 7.829, "b": 10.049, "c": 5.694}, "sites": [["K", "2a", 0, 0, 0], ["V", "2b", 0, 0.5, 0.0041], ["Cl", "2b", 0, 0.5, 0.6214], ["Cl", "4c", 0.2056, 0, 0.5098], ["Cl", "4d", 0, 0.2977, 0.1547]], "relaxed_in": "r²SCAN+U+rVV10 (U = 1 eV on V)", "starting_structure": "a calculated one from the Alexandria database"}, "values": {"band_gap_eV": 2.71, "gap_type": "indirect, but nearly direct", "valence_top_at": "Γ", "conduction_bottom_at": "near k = (0.29, 0, 0)", "least_direct_gap_eV": 2.73, "least_direct_gap_at": "Γ", "sizes_of_the_largest_moments_within_atomic_spheres_μB": {"V": 0.92}}, "ground_state": {"method": "r²SCAN+U+rVV10", "program": "dft", "energy_above_hull_meV_per_atom": 96, "band_gap_eV": 1.29, "magnetic_order": "ferromagnetic", "kind_of_order_is_decided_in_this_method": false}, "notes_on_the_results": {"notes": ["At their nearest, the two edges' k-points lie 0.23 Å⁻¹ apart.", "Both edges belong to the majority spin.", "The remaining notes are on the crystal's structure and ground state.", "The crystal's relaxation moved far from the starting structure.", "The magnetic order is undecided, since the lowest states are too close to rank with confidence.", "The gap depends on the order: in r²SCAN+U+rVV10 and on the same k-points, another state, with opposed spins and no net moment, has a gap that is 0.06 eV wider."]}, "run_times": {"this_property": ["HSE06 single point with band energies (7 atoms, 45 k-points, bands at 7 k-points, spin-polarised): 37 s on 16 vCPUs (Intel Xeon)."]}}